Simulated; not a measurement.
{"formula": "LiBr", "space_group": "Fm-3m", "property": "the optical frequencies, with the atoms that move in each", "method": {"name": "lattice dynamics at Γ, starting from the crystal as relaxed in vdW-DF-cx", "program": "VASP 6.6.1", "run_in": "vdW-DF-cx", "as_run": ["VASP calculated the vibrations at Γ from displacements in vdW-DF-cx, for the relaxed crystal."], "in_general": "The harmonic frequencies at the zone centre of the primitive cell are calculated in the ground state's own method and magnetic order, for a metal or an insulator. They leave out the longitudinal shift, anharmonicity and the rest of the zone, so they can't show that a crystal is stable. Against 15 or more crystals' measurements, r²SCAN's and HSE06's highest frequency was typically 2 or 3% off, more if soft. Our DFT code gives the force constants, or VASP the forces on displaced atoms, from which our own scripts take them. The scripts impose the crystal's symmetry and the acoustic sum rule, and find the modes."}, "notes": ["VASP calculated the vibrations at Γ from displacements in vdW-DF-cx, for the relaxed crystal."], "values": {"lowest_optical_vibration_at_Γ_in_cm⁻¹": 189, "highest_vibration_at_Γ_without_the_longitudinal_shift_in_cm⁻¹": 189}, "structure": {"cell": {"a": 5.449}, "sites": [["Li", "4a", 0, 0, 0], ["Br", "4b", 0.5, 0.5, 0.5]], "relaxed_in": "vdW-DF-cx", "starting_structure": "a measured one from the Crystallography Open Database"}, "notes_on_the_results": {"notes": ["Optical vibrations at Γ in cm⁻¹: 189 (×3). Its kinetic energy is 92% Li. In a polar crystal these are the transverse frequencies.", "Each element's frequency in cm⁻¹, if one of its atoms moved in every primitive cell, all in step, with the other atoms held, as a root mean square over sites and directions: Li 182 and Br 54. That leaves out the forces between an atom and its own copies, the nearest 3.9 Å away, so an atom that moved alone could be far faster. The root mean square of all the frequencies at Γ, with the three acoustic ones as zero, is 134 cm⁻¹."]}, "run_times": {"this_calculation": ["VASP, vdW-DF-cx forces in one displaced cell for Γ phonons, 2 runs (2 atoms, 6×6×6 k-mesh): 11 to 12 s each on 16 vCPUs (AMD EPYC)."]}}